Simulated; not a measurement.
{"formula": "Ca3Ni2Pd7", "space_group": "R-3m", "property": "orbital make-up of the electronic states", "method": {"name": "r²SCAN, with Löwdin's projections of the states", "program": "our DFT code", "known_error": "In our tests on 61 crystals, our DFT code and VASP agreed within 0.05 eV on a centre and 1 point on a share nine times in ten, but another choice of orbitals often changes a share by 10 to 60% of itself, and typically moves a centre by 0.1 eV, or by 0.3 for an early metal's d and 0.7 for a metal's p."}, "notes": ["Our DFT code projects the states on free atoms' orbitals, made orthogonal by Löwdin's method, and our own script averages over energy, so counts and shares are approximate.", "A shell's centre is the mean energy of the middle 80% of its filled states, over all its element's atoms, and its marks are the means around their 10% and 90% points. Its count includes its share of the bonds, so a formally empty shell has one too.", "Energies are from the Fermi level, and states are counted down to −12 eV. A shell may have gaps between its marks, so its centre is a mean and needn't be a level. Weight in a distant band can pull a mark far out, and the centre too.", "Densities of states are of both spins, and are converged to about 5%, except beside narrow peaks and in dips. Those at the Fermi level are averaged over about 0.1 eV, so beside a steep edge they take in its tail.", "The rest of the states lies in shells that aren't named, such as most elements' outer s, or in no orbital, as between the atoms. Most metals' empty p shells aren't projected on, so their neighbours' counts and shares take in part of that weight.", "The empty d shell of Ca is projected on for the shares, and not for the counts.", "The d shell of Ca is wide enough to take in part of the neighbours' states, so its weight at the Fermi level can be too high.", "The remaining notes are on the crystal's structure and ground state.", "r²SCAN can give a metal moments that are too large, or that the real one lacks, and can choose the wrong order."], "caution": "The crystal's structure or ground state is in some doubt; see the notes after the results.", "values": {"filled_shells": {"Ni 3d": {"electrons_per_atom": 8.8, "centre_eV": -1.61, "lower_mark_eV": -3.6, "upper_mark_eV": -0.5}, "Pd 4d": {"electrons_per_atom": 9.5, "centre_eV": -2.91, "lower_mark_eV": -4.5, "upper_mark_eV": -1.2}}, "states_at_the_fermi_level_per_eV_per_atom": 0.53, "mean_states_per_eV_per_atom_in_ranges_from_the_fermi_level": {"−1.5 to 0 eV": 1.21, "−0.3 to 0 eV": 0.59, "0 to 0.3 eV": 0.52, "0 to 1.5 eV": 0.43}, "shares_at_the_fermi_level_percent": {"Pd 4d": 42, "Ni 3d": 31, "Ca 3d": 7, "the rest": 20}, "states_at_the_fermi_level_per_eV_per_atom_of_its_element": {"Ca 3d": 0.14, "Ni 3d": 0.98, "Pd 4d": 0.38}}, "structure": {"cell": {"a": 5.365, "c": 25.41}, "sites": [["Ca", "3a", 0, 0, 0], ["Ca", "6c", 0, 0, 0.1395], ["Ni", "6c", 0, 0, 0.333], ["Pd", "3b", 0, 0, 0.5], ["Pd", "18h", 0.1659, 0.8341, 0.2544]], "relaxed_in": "r²SCAN", "starting_structure": "a calculated one from the Open Quantum Materials Database"}, "ground_state": {"method": "r²SCAN", "program": "our DFT code", "energy_above_hull_meV_per_atom": 64, "magnetic_order": "antiferromagnetic", "kind_of_order_is_decided_in_this_method": false}, "notes_on_the_results": {"notes": ["Within 1.5 eV of the Fermi level the density of states, per eV and atom and averaged over about 0.1 eV, is highest (1.90) at the lower end of that range. Within 1.5 eV of the Fermi level it is lowest (0.29) at +0.80 eV.", "The remaining notes are on the crystal's structure and ground state.", "The magnetic order is undecided, since the lowest states are too close to rank with confidence."]}, "run_times": {"this_property": ["Our DFT code, r²SCAN single point with density of states, 2 runs (24 atoms, 8×8×8 k-mesh, 14×14×14 k-mesh for the density of states, spin-polarised): 6.6 to 7.1 min each on 16 vCPUs (Intel Xeon).", "Of these, the runs added for the analysis of the shells (methods run: r²SCAN) used 1.8 vCPU-hours.", "Of these, the runs added for the analysis of the Fermi level (methods run: r²SCAN) used 1.9 vCPU-hours.", "A calculation may also rest on runs that weren't added for it."]}}